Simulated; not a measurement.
{"formula": "C10H17NO6", "space_group": "P2_1", "property": "Bader charges", "method": {"name": "r²SCAN+rVV10, with Bader's analysis of the density", "program": "our DFT code", "known_error": "In our tests on over 100 crystals, our DFT code's and VASP's mean charges of an element differed by 0.01 e in the median, and by about 0.3 e at most, in perchlorates, where our DFT code's match a calculation with all the electrons."}, "notes": ["Sites are numbered by element in the order of the structure's list, and are given only where an element's atoms differ by 0.05 e or more.", "A Bader charge is not an oxidation state: in a salt it's usually smaller, and in an alloy it also counts how the atoms share the space.", "Our own script averages the atoms' charges, and gives any maximum of the density on a bond between two like atoms of a non-metal or metalloid to those atoms.", "The remaining notes are on the crystal's structure and ground state.", "In a crystal of molecules, the gap in r²SCAN+rVV10 was typically 35 to 45% narrower than by G₀W₀ in our tests."], "structure": {"cell": {"a": 6.063, "b": 6.639, "c": 13.55, "beta": 100.23}, "sites": [["C", "2a", 0.0264, 0, 0.3579], ["C", "2a", 0.0352, 0.4634, 0.7534], ["C", "2a", 0.0773, 0.09, 0.793], ["C", "2a", 0.1796, 0.5204, 0.5915], ["C", "2a", 0.196, 0.29, 0.7831], ["C", "2a", 0.2156, 0.6272, 0.9796], ["C", "2a", 0.2864, 0.7301, 0.5955], ["C", "2a", 0.3056, 0.5643, 0.887], ["C", "2a", 0.3726, 0.266, 0.7155], ["C", "2a", 0.4636, 0.1474, 0.1169], ["H", "2a", 0.0175, 0.6065, 0.146], ["H", "2a", 0.0491, 0.563, 0.9768], ["H", "2a", 0.1068, 0.2888, 0.3387], ["H", "2a", 0.118, 0.9393, 0.2152], ["H", "2a", 0.1234, 0.87, 0.3907], ["H", "2a", 0.1257, 0.4894, 0.5114], ["H", "2a", 0.1557, 0.8436, 0.5765], ["H", "2a", 0.2021, 0.972, 0.8118], ["H", "2a", 0.2191, 0.5841, 0.2934], ["H", "2a", 0.2039, 0.7911, 0.9816], ["H", "2a", 0.3262, 0.579, 0.0479], ["H", "2a", 0.3485, 0.114, 0.0474], ["H", "2a", 0.3796, 0.7641, 0.6703], ["H", "2a", 0.4007, 0.0832, 0.1806], ["H", "2a", 0.4214, 0.1993, 0.4441], ["H", "2a", 0.4642, 0.3399, 0.5851], ["H", "2a", 0.4719, 0.3106, 0.1264], ["O", "2a", 0.0669, 0.536, 0.2976], ["O", "2a", 0.1685, 0.1695, 0.3777], ["O", "2a", 0.1572, 0.6315, 0.7988], ["O", "2a", 0.3035, 0.3478, 0.8813], ["O", "2a", 0.4282, 0.7412, 0.523], ["O", "2a", 0.4672, 0.6503, 0.2568], ["N", "2a", 0.3472, 0.3679, 0.6293]], "relaxed_in": "r²SCAN+rVV10", "starting_structure": "a measured one from the Crystallography Open Database"}, "values": {"mean_charges_e": {"C": 0.54, "H": 0.17, "O": -1.18, "N": -1.32}, "charges_of_unlike_sites_e": {"C1": 0.55, "C2": 0.5, "C3": 0.53, "C4": 0.37, "C5": 0.5, "C6": -0.01, "C7": 0.53, "C8": 0.96, "C9": 1.52, "C10": -0.02, "H1": 0.04, "H2": 0.01, "H3": 0.64, "H4": 0.03, "H5": 0.07, "H6": 0.05, "H7": 0.03, "H8": 0.07, "H9": 0.64, "H10": 0.02, "H11": 0.05, "H12": 0.03, "H13": 0.05, "H14": 0.02, "H15": 0.64, "H16": 0.5, "H17": 0.04, "O1": -1.2, "O2": -1.2, "O3": -1.11, "O4": -1.08, "O5": -1.21, "O6": -1.25}, "mean_basin_volumes_Å3": {"C": 6.8, "H": 5.4, "O": 15.4, "N": 13.9}}, "ground_state": {"method": "r²SCAN+rVV10", "program": "our DFT code", "energy_above_hull_meV_per_atom": 186, "magnetic_order": "none"}, "run_times": {"this_property": ["Our DFT code, r²SCAN+rVV10 single point with Bader charges (68 atoms, 72 k-points): 71 s on 16 vCPUs (Intel Xeon)."]}}